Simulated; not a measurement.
{"formula": "Mo2FeGaN", "space_group": "P4/mmm", "property": "Bader charges", "method": {"name": "r²SCAN, with Bader's analysis of the density", "program": "our DFT code", "known_error": "In our tests on over 100 crystals, our DFT code's and VASP's mean charges of an element differed by 0.01 e in the median, and by about 0.3 e at most, in perchlorates, where our DFT code's match a calculation with all the electrons."}, "notes": ["A Bader charge is not an oxidation state: in a salt it's usually smaller, and in an alloy it also counts how the atoms share the space.", "Our own script averages the atoms' charges, and gives any maximum of the density on a bond between two like atoms of a non-metal or metalloid to those atoms.", "Electrons between the atoms, as in an electride, count as an atom's unless the density has a maximum there.", "The remaining notes are on the crystal's structure and ground state.", "r²SCAN can give a metal moments that are too large, or that the real one lacks, and can choose the wrong order."], "caution": "The crystal's structure or ground state is in some doubt; see the notes after the results.", "values": {"mean_charges_e": {"Mo": 0.67, "Fe": 0.42, "Ga": -0.19, "N": -1.58}, "mean_basin_volumes_Å3": {"Mo": 14.7, "Fe": 11.1, "Ga": 14.9, "N": 8.1}}, "structure": {"cell": {"a": 4.104, "c": 3.768}, "sites": [["Mo", "2e", 0, 0.5, 0.5], ["Fe", "1a", 0, 0, 0], ["Ga", "1c", 0.5, 0.5, 0], ["N", "1b", 0, 0, 0.5]], "relaxed_in": "r²SCAN", "starting_structure": "a calculated one from the Alexandria database"}, "ground_state": {"method": "r²SCAN", "program": "our DFT code", "energy_above_hull_meV_per_atom": 171, "magnetic_order": "ferromagnetic", "kind_of_order_is_decided_in_this_method": false}, "notes_on_the_results": {"notes": ["The remaining notes are on the crystal's structure and ground state.", "The magnetic order is undecided, since the lowest states are too close to rank with confidence."]}, "run_times": {"this_property": ["Our DFT code, r²SCAN single point with Bader charges (5 atoms, 1,792 k-points, spin-polarised): 92 s on 4 vCPUs (Intel Xeon)."]}}